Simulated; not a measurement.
{"formula": "Y2BiRuO8", "space_group": "Cmmm", "property": "Bader charges", "method": {"name": "r²SCAN, with Bader's analysis of the density", "program": "our DFT code", "known_error": "In our tests on over 100 crystals, our DFT code's and VASP's mean charges of an element differed by 0.01 e in the median, and by about 0.3 e at most, in perchlorates, where our DFT code's match a calculation with all the electrons."}, "notes": ["Sites are numbered by element in the order of the structure's list, and are given only where an element's atoms differ by 0.05 e or more.", "A Bader charge is not an oxidation state: in a salt it's usually smaller, and in an alloy it also counts how the atoms share the space.", "Our own script averages the atoms' charges, and gives any maximum of the density on a bond between two like atoms of a non-metal or metalloid to those atoms.", "The values leave out spin–orbit coupling.", "The remaining notes are on the crystal's structure and ground state.", "The magnetic orders were compared without spin–orbit coupling, which is strong on Ru, and can change which is lowest.", "r²SCAN can choose the wrong magnetic order, or give one to a crystal that really has none."], "caution": "The crystal's structure or ground state is in some doubt; see the notes after the results.", "values": {"mean_charges_e": {"Y": 2.26, "Bi": 2.45, "Ru": 2.16, "O": -1.14}, "charges_of_unlike_sites_e": {"O1": -1.28, "O2": -1.08, "O3": -1.1}, "mean_basin_volumes_Å3": {"Y": 12.4, "Bi": 14.3, "Ru": 10.2, "O": 14.3}}, "structure": {"cell": {"a": 6.935, "b": 7.102, "c": 6.648}, "sites": [["Y", "4k", 0, 0, 0.2534], ["Bi", "2b", 0.5, 0, 0], ["Ru", "2c", 0.5, 0, 0.5], ["O", "4g", 0.1983, 0, 0], ["O", "4h", 0.2318, 0, 0.5], ["O", "8n", 0, 0.3193, 0.2714]], "relaxed_in": "r²SCAN", "starting_structure": "a calculated one from the Alexandria database"}, "ground_state": {"method": "r²SCAN", "program": "our DFT code", "energy_above_hull_meV_per_atom": 96, "magnetic_order": "antiferromagnetic"}, "notes_on_the_results": {"notes": ["The remaining notes are on the crystal's structure and ground state.", "Without a U, the gap in r²SCAN of a compound with moments on an open d shell can be several times too narrow."]}, "run_times": {"this_property": ["Our DFT code, r²SCAN single point with Bader charges (24 atoms, 245 k-points, spin-polarised): 35 s on 16 vCPUs (AMD EPYC)."]}}